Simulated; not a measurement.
{"formula": "CuZnP2O7", "space_group": "P-1", "property": "magnetic ordering temperature, exchange couplings and magnons", "method": {"name": "r²SCAN+U (U = 3 eV on Cu) fit to collinear orders' energies, with a classical Monte Carlo", "program": "The DFT code and UppASD 6.0.2", "known_error": "Our tests had too few crystals with such spins to give its error."}, "notes": ["The couplings are from the energies of collinear orders, with the relaxed crystal held. 23 runs were made, in cells of up to 44 atoms. The k-meshes have 24 to 48 points.", "The magnons are from linear spin-wave theory without anisotropy.", "Without a U, this fit gave KCuF₃ five times its measured temperature, so with spins on Cu its temperatures may be far too high.", "The Curie–Weiss temperature is much rougher than an ordering temperature, and can have the wrong sign where couplings compete.", "A coupling's neighbours are the number of such pairs that an atom of its first site has, on average.", "With the same couplings, quantum spins S would have mean-field and Curie–Weiss temperatures (S + 1)/S times as large as these classical ones.", "With a U the couplings and magnons may still be too strong. Classical spins order too low, which can hide that in the temperature.", "The remaining notes are on the crystal's structure and ground state.", "In our tests on ten oxides and oxychlorides of divalent Cu, the gap in r²SCAN with a U missed measured ones by 0.4 eV on average, and was from 1.0 too narrow to 0.4 too wide.", "r²SCAN+U can choose the wrong magnetic order, or give one to a crystal that really has none."], "caution": "Some of these results are doubtful; see the notes after them.", "values": {"neel_temperature_K": null, "mean_field_temperature_K": 23, "curie_weiss_temperature_K": -23, "model_keeps_the_order": true, "magnon_bandwidth_meV": 12, "fastest_magnon_speed_km_per_s": 8.5, "slowest_magnon_speed_km_per_s": 0.08, "mean_spins_with_what_they_induce_μB": {"Cu": 1.0}, "chief_couplings": [{"pair": "Cu–Cu", "distance_Å": 3.91, "neighbours": 1, "spins": "opposed", "J_meV": -0.01}, {"pair": "Cu–Cu", "distance_Å": 4.86, "neighbours": 1, "spins": "parallel", "J_meV": 0.0}, {"pair": "Cu–Cu", "distance_Å": 5.08, "neighbours": 1, "spins": "opposed", "J_meV": -2.68}, {"pair": "Cu–Cu", "distance_Å": 5.23, "neighbours": 1, "spins": "parallel", "J_meV": 0.03}, {"pair": "Cu–Cu", "distance_Å": 5.37, "neighbours": 2, "spins": "parallel", "J_meV": -0.01}, {"pair": "Cu–Cu", "distance_Å": 5.85, "neighbours": 1, "spins": "parallel", "J_meV": 0.01}, {"pair": "Cu–Cu", "distance_Å": 5.96, "neighbours": 1, "spins": "parallel", "J_meV": -0.01}, {"pair": "Cu–Cu", "distance_Å": 6.32, "neighbours": 2, "spins": "opposed", "J_meV": -1.64}, {"pair": "Cu–Cu", "distance_Å": 6.88, "neighbours": 1, "spins": "opposed", "J_meV": 0.0}, {"pair": "Cu–Cu", "distance_Å": 6.91, "neighbours": 2, "spins": "opposed", "J_meV": -0.01}, {"pair": "Cu–Cu", "distance_Å": 7.45, "neighbours": 2, "spins": "opposed", "J_meV": 0.0}, {"pair": "Cu–Cu", "distance_Å": 7.76, "neighbours": 1, "spins": "opposed", "J_meV": 0.0}]}, "structure": {"cell": {"a": 5.374, "b": 6.318, "c": 7.446, "alpha": 81.47, "beta": 88.33, "gamma": 71.89}, "sites": [["Cu", "2i", 0.2245, 0.3407, 0.3199], ["Zn", "2i", 0.1749, 0.8427, 0.8531], ["P", "2i", 0.2724, 0.3031, 0.8812], ["P", "2i", 0.3184, 0.8105, 0.4094], ["O", "2i", 0.1028, 0.5483, 0.8225], ["O", "2i", 0.104, 0.1493, 0.9265], ["O", "2i", 0.1447, 0.0481, 0.3334], ["O", "2i", 0.1949, 0.6314, 0.392], ["O", "2i", 0.417, 0.2277, 0.7013], ["O", "2i", 0.4128, 0.8033, 0.6036], ["O", "2i", 0.4635, 0.2854, 0.0307]], "relaxed_in": "r²SCAN+U (U = 3 eV on Cu)", "starting_structure": "a calculated one from the Alexandria database"}, "ground_state": {"method": "r²SCAN+U", "program": "dft", "energy_above_hull_meV_per_atom": 0, "magnetic_order": "antiferromagnetic"}, "notes_on_the_results": {"notes": ["They are fitted to E = −Σ J e·e over pairs of unit vectors, so a positive J favours parallel spins. There are 12 couplings, out to 7.8 Å, which take in those of longer bonds. The fit misses the energies by 0.00 meV per spin, where those energies span 6.0 meV per spin.", "All of one atom's couplings add up to: Cu +6.01 meV. In such a sum each counts as positive where it favours this order. In the model, parallel spins lie 6.0 meV per spin above this order, with the structure held.", "In the model this order is stable against every small turn, so no spiral, canting or other order lies lower.", "In a classical Monte Carlo (UppASD) it orders at 3.6 K, against 23 K in mean field. Its couplings of over a twentieth of the strongest join the spins only into chains. The Monte Carlo's figure then rests on what little holds the order together, and on the shape of the sample that was simulated, so it isn't given as a value. Whether and where the real crystal orders would also depend on quantum fluctuations and on the anisotropy, which is left out."]}, "run_times": {"this_property": ["r²SCAN+U single point, 23 runs (spin-polarised): from 8 s (22 atoms, 48 k-points) to 28 s (44 atoms, 36 k-points) on 16 vCPUs (AMD EPYC), summing to 7.1 min.", "UppASD, classical Heisenberg Monte Carlo temperature scan with the model's ground state and spin waves (4 spins and 32 couplings per cell, supercells of some thousands of spins): 27 s on 16 vCPUs (AMD EPYC).", "Together these used 2.0 vCPU-hours."]}}